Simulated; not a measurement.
{"formula": "Cs2ReF7", "space_group": "C2/c", "property": "Bader charges", "method": {"name": "r²SCAN, with Bader's analysis of the density", "program": "our DFT code", "known_error": "In our tests on over 100 crystals, our DFT code's and VASP's mean charges of an element differed by 0.01 e in the median, and by about 0.3 e at most, in perchlorates, where our DFT code's match a calculation with all the electrons."}, "notes": ["A Bader charge is not an oxidation state: in a salt it's usually smaller, and in an alloy it also counts how the atoms share the space.", "Our own script averages the atoms' charges, and gives any maximum of the density on a bond between two like atoms of a non-metal or metalloid to those atoms.", "The values leave out spin–orbit coupling.", "The remaining notes are on the crystal's structure and ground state.", "With spin–orbit coupling a gap in r²SCAN is usually too narrow, so it needn't be nearer the real one than the gap without.", "The magnetic orders were compared without spin–orbit coupling, which is strong on Re, and can change which is lowest.", "r²SCAN can choose the wrong magnetic order, or give one to a crystal that really has none."], "caution": "The crystal's structure or ground state is in some doubt; see the notes after the results.", "values": {"mean_charges_e": {"Cs": 0.95, "Re": 2.9, "F": -0.68}, "mean_basin_volumes_Å3": {"Cs": 35.0, "Re": 9.7, "F": 15.0}}, "structure": {"cell": {"a": 15.267, "b": 6.479, "c": 10.421, "beta": 134.1}, "sites": [["Cs", "8f", 0.1686, 0.0463, 0.254], ["Re", "4e", 0, 0.529, 0.25], ["F", "4e", 0, 0.8299, 0.25], ["F", "8f", 0.0707, 0.2838, 0.4042], ["F", "8f", 0.0762, 0.3801, 0.9854], ["F", "8f", 0.1577, 0.4629, 0.8233]], "relaxed_in": "r²SCAN", "starting_structure": "a calculated one from the Alexandria database"}, "ground_state": {"method": "r²SCAN", "program": "our DFT code", "energy_above_hull_meV_per_atom": 10, "magnetic_order": "ferromagnetic", "kind_of_order_is_decided_in_this_method": false}, "notes_on_the_results": {"notes": ["The remaining notes are on the crystal's structure and ground state.", "The magnetic order is undecided, since the lowest states are too close to rank with confidence.", "Without a U, the gap in r²SCAN of a compound with moments on an open d shell can be several times too narrow."]}, "run_times": {"this_property": ["Our DFT code, r²SCAN single point with Bader charges (20 atoms, 108 k-points, spin-polarised): 36 s on 16 vCPUs (AMD EPYC)."]}}